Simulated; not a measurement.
{"material": "amorphous SiO₂/largely crystalline HfO₂ with an oxide layer of Ac", "family": "dipole layers between amorphous silica and largely crystalline hafnia", "design": {"dopant": "Ac", "codopant": null, "share": 50}, "added_cations_1e14_per_cm2": {"Ac": 7.26}, "method": "Learned potentials made this structure. NEP89 quenched the two films, and PET-MAD relaxed them, and then, with every mass set to 25 u, melted the middle of the stack at 5000 K, held it at 3200 K for 4.5 ps, cooled it to 1400 K in 9 ps and then to 100 K, and relaxed it. r²SCAN at 500 eV (PAW, Γ point, dipole correction) then relaxed it for up to 12 steps, towards 0.12 eV/Å. Atoms tagged 0 stayed where the potentials put them, and those tagged 2 moved as one body. The undoped stacks' and crystalline oxides' values were calculated beforehand in the DFT code, with the same PAW files. A threshold shift is the vacuum step of a blank, which is the same stack with a layer of HfO₂, less this stack's.", "check_against_measurements": "This method missed its check: for six elements, differences between mean shifts were 0.32 V off, where 0.25 was allowed and predicting no change gives 0.44. That supports a large change's direction, and not its size. The other quantities are unchecked. No measured shift was compared for Ac.", "limits": "There is no silicon channel, gate metal or fixed charge, and the layer was put at the interface by hand. The potentials have no explicit long-range electrostatics. PET-MAD's energies favour large dipoles more than r²SCAN's do, so it probably exaggerates differences between layers. The slab's free faces can set its gap. The melt's height is fixed by an assumed volume for each oxide, which the added thickness mostly repeats.", "note": "This is one small glass. Its step scatters from glass to glass by 0.6 to 1.2 V, depending on the layer, so only the mean of many is a prediction. A state's shares are as the DFT code divides it among the atoms, and another division would give other shares.", "zero_of_the_shifts": "The blank only adds HfO₂ to HfO₂, which should shift nothing, yet its vacuum step lies 0.26 ± 0.05 V from that of the stack with no layer, for an unknown cause. So the zero of these shifts is unsure by about that much, and those from the blank were mostly more negative than the measured ones.", "threshold_shift_of_all_cells_V": {"mean": -0.705, "standard_error": 0.076, "cells": 128, "mean_from_the_stack_with_no_layer": -0.44}, "r2SCAN": {"vacuum_step_hafnia_less_silica_eV": -1.513, "slab_gap_eV": 3.492, "highest_filled_state_shares": {"Si": 0.0, "O": 0.94, "Hf": 0.05, "Ac": 0.01}, "lowest_empty_state_shares": {"Si": 0.0, "O": 0.42, "Hf": 0.58, "Ac": 0.0}, "threshold_shift_V": 0.265, "largest_force_left_eV_per_angstrom": 0.246, "dopants": {"Ac": {"effective_coordination_number": 5.77, "oxygen_bond_angstrom": 2.538, "share_of_its_oxygens_on_Si": 0.39, "share_of_its_oxygens_on_Hf": 0.61}}, "Si_O_Si_bridges": 42, "oxygens_on_one_Si": 12, "O_O_bonds": 0}, "structure_from_the_learned_potentials": {"cell_angstrom": [10.5, 10.5, 30.0], "elements": "Si O O O O O O Si O Si O O Si O Si Si O O O O O O O Si O Si Si Si O Si O O Si O Si O O O Si Si O O O O O O Si Si O O O O O O Si Si O O O O O Si Si O O O O Si O Si O Si Hf O O Hf O O Hf Hf Hf O O Hf O O Hf O O O O O O Hf Hf O O Hf O O O O O O O O Hf O O Hf O O Hf Hf O O Hf O O O O O O Hf O Hf O O O Hf O O O Hf Hf Hf Hf O O O O O Hf Hf Ac Ac O Ac O O O Ac O O O O Ac O O Ac O Ac Ac O", "tags": "11101010101011101001100101010110001111101001011000011100110100110100000121111222111222112121221211121112111222122122121122212111121221212121222211111111111111111111", "positions_angstrom": [[7.635, 2.236, 10.825], [2.305, 10.135, 11.466], [0.262, 3.76, 13.971], [4.388, 4.452, 6.205], [3.908, 5.897, 13.69], [7.135, 4.186, 6.138], [0.844, 2.763, 9.339], [8.097, 5.47, 6.514], [3.432, 0.611, 14.996], [2.338, 1.19, 5.949], [3.655, 1.519, 12.504], [5.652, 2.505, 7.582], [5.349, 7.779, 9.804], [7.796, 6.233, 10.263], [9.828, 4.598, 12.932], [0.326, 8.301, 8.574], [10.102, 6.212, 13.024], [5.387, 7.601, 8.183], [7.51, 8.94, 7.116], [6.779, 8.614, 10.17], [6.284, 4.704, 15.114], [2.685, 3.723, 7.917], [7.8, 0.941, 7.707], [0.076, 2.679, 10.742], [9.202, 10.196, 5.561], [3.81, 1.93, 14.12], [0.176, 9.542, 5.892], [1.295, 3.298, 15.126], [9.549, 5.746, 5.813], [2.565, 1.229, 11.349], [7.931, 7.022, 14.413], [5.148, 8.707, 5.921], [6.307, 1.23, 8.354], [0.181, 9.492, 7.506], [2.652, 8.687, 10.776], [7.306, 1.847, 12.325], [1.567, 8.451, 9.607], [5.203, 6.483, 10.704], [7.381, 5.016, 9.252], [5.132, 10.328, 6.177], [6.535, 1.346, 9.945], [1.743, 5.409, 5.977], [5.978, 4.854, 8.419], [2.772, 3.104, 14.469], [0.517, 6.892, 7.784], [3.139, 1.741, 9.911], [3.546, 7.42, 13.368], [0.481, 6.482, 6.21], [0.49, 7.967, 5.424], [2.345, 2.781, 5.492], [3.814, 0.568, 5.632], [4.14, 8.834, 10.166], [2.554, 7.684, 12.045], [9.194, 1.872, 10.509], [2.765, 4.144, 6.347], [6.256, 7.944, 6.852], [7.412, 3.77, 10.298], [2.754, 8.021, 14.677], [8.501, 5.274, 8.089], [5.356, 2.162, 14.259], [6.557, 0.323, 5.514], [7.849, 10.387, 6.445], [8.186, 7.806, 10.408], [9.459, 8.239, 9.514], [1.267, 0.123, 5.32], [1.117, 1.854, 11.724], [5.297, 0.058, 7.803], [2.272, 2.344, 8.663], [1.971, 1.234, 7.533], [5.749, 4.013, 7.028], [7.004, 6.656, 6.234], [9.133, 7.461, 13.398], [10.04, 2.256, 24.245], [4.323, 3.9, 21.149], [6.195, 2.217, 17.501], [0.794, 5.94, 20.432], [7.579, 0.156, 20.906], [3.642, 4.005, 24.672], [2.2, 7.504, 23.15], [4.791, 5.754, 24.238], [1.074, 2.096, 20.34], [4.93, 7.718, 20.17], [8.625, 1.387, 17.073], [10.038, 5.756, 24.254], [6.04, 5.754, 22.653], [6.082, 0.503, 24.619], [9.394, 9.488, 20.674], [9.2, 10.171, 18.778], [8.891, 7.507, 24.68], [0.219, 9.749, 16.442], [8.894, 0.512, 24.68], [4.638, 0.005, 20.207], [8.892, 4.004, 24.675], [4.789, 9.251, 24.244], [7.876, 6.203, 19.401], [0.79, 9.249, 22.668], [6.437, 2.372, 20.046], [7.514, 1.143, 18.792], [8.517, 7.048, 17.704], [0.833, 4.007, 24.618], [6.494, 9.99, 18.408], [4.19, 5.356, 18.816], [6.395, 5.178, 20.287], [3.318, 9.252, 22.856], [9.492, 5.141, 19.702], [0.069, 2.816, 18.608], [5.572, 3.798, 18.84], [8.569, 2.257, 22.856], [0.834, 0.506, 24.618], [7.455, 7.506, 23.146], [3.953, 2.409, 19.03], [3.642, 7.504, 24.67], [10.041, 9.255, 24.255], [4.442, 5.843, 20.774], [8.568, 9.258, 22.869], [3.314, 5.754, 22.855], [0.085, 0.936, 17.44], [0.797, 2.255, 22.662], [1.544, 4.025, 20.931], [0.054, 7.903, 20.321], [0.788, 5.759, 22.666], [3.321, 2.253, 22.861], [6.083, 4.011, 24.618], [10.451, 4.612, 17.693], [3.643, 0.502, 24.674], [6.109, 9.234, 20.379], [7.152, 0.024, 14.811], [6.006, 7.364, 16.468], [2.506, 6.987, 20.984], [7.456, 0.507, 23.152], [9.057, 4.597, 16.303], [8.567, 5.757, 22.865], [6.082, 7.5, 24.614], [7.381, 5.908, 16.182], [7.453, 4.007, 23.146], [4.483, 1.95, 20.923], [4.789, 2.254, 24.251], [10.316, 0.694, 20.88], [6.043, 2.26, 22.668], [1.424, 4.355, 16.329], [0.832, 7.506, 24.628], [6.043, 9.25, 22.661], [2.204, 4.004, 23.146], [2.206, 0.503, 23.147], [4.248, 0.607, 17.392], [7.566, 2.612, 15.085], [10.3, 4.106, 11.436], [8.221, 9.13, 16.378], [1.662, 0.758, 18.662], [1.224, 5.959, 18.504], [7.722, 7.829, 20.772], [6.114, 5.654, 12.813], [4.958, 8.208, 13.141], [3.382, 8.886, 17.701], [0.793, 1.838, 15.703], [6.959, 4.95, 17.923], [6.076, 10.316, 12.864], [8.29, 4.306, 13.209], [9.835, 8.714, 14.066], [1.337, 9.877, 14.415], [2.532, 0.903, 21.099], [2.436, 9.143, 19.826], [3.759, 6.775, 16.737], [8.406, 8.009, 12.014]]}, "structure_after_r2SCAN": {"cell_angstrom": [10.5, 10.5, 30.0], "elements": "Si O O O O O O Si O Si O O Si O Si Si O O O O O O O Si O Si Si Si O Si O O Si O Si O O O Si Si O O O O O O Si Si O O O O O O Si Si O O O O O Si Si O O O O Si O Si O Si Hf O O Hf O O Hf Hf Hf O O Hf O O Hf O O O O O O Hf Hf O O Hf O O O O O O O O Hf O O Hf O O Hf Hf O O Hf O O O O O O Hf O Hf O O O Hf O O O Hf Hf Hf Hf O O O O O Hf Hf Ac Ac O Ac O O O Ac O O O O Ac O O Ac O Ac Ac O", "tags": "11101010101011101001100101010110001111101001011000011100110100110100000121111222111222112121221211121112111222122122121122212111121221212121222211111111111111111111", "positions_angstrom": [[7.671, 2.269, 10.824], [2.35, 10.264, 11.405], [0.134, 4.009, 13.874], [4.388, 4.452, 6.205], [3.896, 6.374, 14.03], [7.135, 4.186, 6.138], [0.854, 2.776, 9.323], [8.097, 5.47, 6.514], [3.854, 1.32, 14.791], [2.338, 1.19, 5.949], [3.745, 1.734, 12.337], [5.652, 2.505, 7.582], [5.322, 7.829, 9.793], [7.767, 6.292, 10.254], [9.814, 4.89, 12.78], [0.326, 8.301, 8.574], [10.178, 6.476, 12.875], [5.387, 7.601, 8.183], [7.51, 8.94, 7.116], [6.748, 8.66, 10.083], [6.38, 5.165, 15.304], [2.685, 3.723, 7.917], [7.8, 0.941, 7.707], [0.095, 2.789, 10.736], [9.202, 10.196, 5.561], [3.936, 2.593, 13.793], [0.176, 9.542, 5.892], [1.349, 3.678, 14.885], [9.549, 5.746, 5.813], [2.608, 1.351, 11.278], [8.128, 7.437, 14.357], [5.148, 8.707, 5.921], [6.307, 1.23, 8.354], [0.181, 9.492, 7.506], [2.661, 8.784, 10.743], [7.42, 1.879, 12.342], [1.528, 8.499, 9.632], [5.128, 6.511, 10.641], [7.374, 5.055, 9.268], [5.132, 10.328, 6.177], [6.566, 1.378, 9.941], [1.743, 5.409, 5.977], [5.978, 4.854, 8.419], [2.678, 3.571, 13.963], [0.517, 6.892, 7.784], [3.205, 1.783, 9.839], [3.651, 7.805, 13.343], [0.481, 6.482, 6.21], [0.49, 7.967, 5.424], [2.345, 2.781, 5.492], [3.814, 0.568, 5.632], [4.112, 8.912, 10.065], [2.608, 7.824, 12.036], [9.242, 1.936, 10.516], [2.765, 4.144, 6.347], [6.256, 7.944, 6.852], [7.437, 3.794, 10.283], [3.082, 8.792, 14.504], [8.501, 5.274, 8.089], [5.351, 3.283, 13.662], [6.557, 0.323, 5.514], [7.849, 10.387, 6.445], [8.152, 7.879, 10.35], [9.418, 8.248, 9.416], [1.267, 0.123, 5.32], [1.178, 1.993, 11.72], [5.297, 0.058, 7.803], [2.272, 2.344, 8.663], [1.971, 1.234, 7.533], [5.749, 4.013, 7.028], [7.004, 6.656, 6.234], [9.27, 7.787, 13.259], [10.35, 2.858, 24.046], [4.669, 4.502, 21.011], [6.547, 2.804, 17.344], [1.146, 6.506, 20.176], [7.916, 0.751, 20.742], [3.952, 4.607, 24.472], [2.509, 8.105, 22.951], [5.1, 6.355, 24.039], [1.333, 2.664, 20.112], [5.276, 8.313, 20.082], [8.891, 1.845, 16.818], [10.348, 6.357, 24.054], [6.35, 6.356, 22.454], [6.392, 1.105, 24.42], [9.723, 10.036, 20.518], [9.514, 10.756, 18.636], [9.2, 8.108, 24.481], [0.374, 10.204, 16.265], [9.203, 1.114, 24.48], [4.986, 0.597, 20.112], [9.201, 4.606, 24.476], [5.098, 9.853, 24.044], [8.235, 6.761, 19.29], [1.099, 9.851, 22.469], [6.777, 2.988, 19.879], [7.868, 1.766, 18.625], [8.8, 7.614, 17.601], [1.143, 4.609, 24.419], [6.843, 10.593, 18.267], [4.53, 5.916, 18.645], [6.703, 5.782, 20.13], [3.627, 9.854, 22.657], [9.839, 5.692, 19.594], [0.165, 3.302, 18.446], [5.934, 4.39, 18.655], [8.879, 2.858, 22.657], [1.143, 1.107, 24.419], [7.765, 8.108, 22.947], [4.297, 2.997, 18.827], [3.951, 8.105, 24.471], [10.35, 9.857, 24.056], [4.758, 6.432, 20.592], [8.878, 9.86, 22.67], [3.624, 6.356, 22.655], [0.333, 1.37, 17.276], [1.106, 2.856, 22.463], [1.889, 4.592, 20.724], [0.371, 8.452, 20.136], [1.098, 6.36, 22.467], [3.63, 2.854, 22.662], [6.392, 4.612, 24.419], [10.658, 5.102, 17.499], [3.952, 1.104, 24.475], [6.447, 9.833, 20.183], [6.78, 0.58, 15.046], [6.298, 7.888, 16.452], [2.822, 7.562, 20.788], [7.766, 1.108, 22.952], [9.326, 5.168, 16.082], [8.877, 6.359, 22.666], [6.391, 8.102, 24.415], [7.618, 6.406, 16.109], [7.763, 4.609, 22.947], [4.768, 2.559, 20.695], [5.098, 2.856, 24.051], [10.662, 1.23, 20.751], [6.352, 2.862, 22.469], [1.569, 4.688, 16.11], [1.142, 8.108, 24.429], [6.352, 9.852, 22.462], [2.514, 4.605, 22.946], [2.515, 1.104, 22.948], [4.665, 1.094, 17.122], [7.637, 3.047, 14.979], [10.31, 4.26, 11.332], [8.35, 9.626, 16.275], [1.929, 1.368, 18.488], [1.527, 6.431, 18.243], [8.061, 8.426, 20.646], [5.996, 5.756, 12.816], [5.118, 8.33, 12.868], [3.696, 9.445, 17.575], [1.018, 2.194, 15.489], [7.48, 5.399, 17.887], [5.846, 10.621, 13.009], [8.26, 4.65, 13.034], [10.043, 9.075, 13.796], [1.429, 10.438, 14.201], [2.835, 1.531, 20.907], [2.796, 9.774, 19.694], [3.975, 7.258, 16.581], [8.462, 8.215, 11.896]]}, "run_times": ["melt and quench of 2 cells with the learned potential PET-MAD, 64 runs (164 atoms): 2,915 to 5,634 s each on 4 vCPUs (AMD EPYC, Intel Xeon).", "r²SCAN relaxation, 128 runs (164 atoms): 361 to 2,056 s each on 16 vCPUs (AMD EPYC, Intel Xeon).", "HSE06 single point, 4 runs (164 atoms): 862 to 1,192 s each on 16 vCPUs (AMD EPYC)."]}